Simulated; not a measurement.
{"formula": "LaInO3", "space_group": "Pnma", "property": "surface energy and band edges", "of": {"face": "(0 0 1)", "termination": "2 O, with O at 0.48 Å beneath it as cut"}, "method": {"name": "r²SCAN on a slab, with HSE06 for the band edges that are marked so", "program": "dft", "known_error": "In our tests on ten faces, ionisation energies were on average 0.4 eV off in HSE06 and 0.8 in r²SCAN, and up to 1.1 and 1.7 too low (MgO), and seven faces' affinities 0.3 and 0.4 eV off on average, and up to 0.9 and 1.2; the surface energy is untested."}, "notes": ["The band edges are the crystal's own, and leave out the face's states in the gap.", "The cut breaks 12.2 La–O (2.38 to 2.72 Å) and 8.1 In–O (2.16 Å) bonds per nm², for the two new faces together.", "The slab is bare and stoichiometric. A learned potential (PET-OMat) chose its cut and starting positions, from which r²SCAN relaxed it, with its middle held. A reconstruction may have been missed.", "The remaining notes are on the crystal's structure and ground state.", "The gap in r²SCAN is typically 20 to 30% too narrow, by our tests."], "caution": "The crystal's structure or ground state is in some doubt; see the notes after the results.", "values": {"surface_energy_J_per_m2": 1.27, "ionisation_energy_eV": 5.8, "electron_affinity_eV": 2.3, "ionisation_energy_hse06_eV": 6.36, "electron_affinity_hse06_eV": 2.05, "gap_at_face_eV": 2.8, "empty_surface_states_below_conduction_bottom_eV": 0.69, "tensile_surface_stress_averaged_over_directions_N_per_m": 1.7, "outer_atoms_move_out_from_slab_middle_A": {"O": -0.28}}, "structure": {"cell": {"a": 5.949, "b": 8.252, "c": 5.734}, "sites": [["La", "4c", 0.0533, 0.25, 0.4845], ["In", "4a", 0, 0, 0], ["O", "4c", 0.4552, 0.25, 0.6129], ["O", "8d", 0.1984, 0.5598, 0.6961]], "relaxed_in": "r²SCAN", "starting_structure": "a measured one from the Crystallography Open Database", "slab": {"atoms": 60, "thickness_A": 17.2, "surface_cell": {"a": 5.95, "b": 8.25, "gamma": 90.0}}}, "ground_state": {"method": "r²SCAN", "program": "dft", "energy_above_hull_meV_per_atom": 0, "magnetic_order": "none"}, "notes_on_the_results": {"notes": ["Another cut of this face gives 1.24 J/m².", "The remaining notes are on the crystal's structure and ground state.", "Only estimates put some other structures of this formula higher, so one may still be lower. They rest partly on a stored DFT result in the DFT code's r²SCAN, and partly on structures that a learned potential relaxed, and DFT didn't."]}, "run_times": {"this_property": ["The learned potential PET-OMat, screening and relaxations of candidate slabs, 5 runs (at most 128 atoms): from 65 s (1 face) to 11 min (13 faces) on 16 vCPUs, summing to 16 min.", "r²SCAN relaxation in a fixed cell, 8 runs (6 k-points, cell with vacuum): from 65 s (40 atoms, 5 steps) to 19 min (100 atoms, 7 steps) on 16 vCPUs, summing to 44 min.", "r²SCAN single point, 11 runs: from 7 s (20 atoms, 60 k-points) to 65 s (40 atoms, 12 k-points, cell with vacuum) on 4 vCPUs (AMD EPYC), summing to 6.0 min.", "r²SCAN single point, 11 runs: from 37 s (20 atoms, 800 k-points) to 6.5 min (60 atoms, 100 k-points, cell with vacuum) on 16 vCPUs, summing to 25 min.", "r²SCAN single point (120 atoms, 50 k-points, cell with vacuum): 24 min on 32 vCPUs (Intel Xeon).", "r²SCAN single point with band energies, 4 runs (cell with vacuum): from 2.1 min (60 atoms, 12 k-points, bands at 22 k-points) to 20 min (100 atoms, 8 k-points, bands at 18 k-points) on 16 vCPUs, summing to 30 min.", "r²SCAN single point with band energies (20 atoms, 24 k-points, bands at 1 k-point): 6 s on 4 vCPUs (AMD EPYC).", "HSE06 single point with band energies (20 atoms, 24 k-points, bands at 2 k-points): 1.9 min on 16 vCPUs (AMD EPYC).", "HSE06 single point, 4 runs (6 k-points, cell with vacuum): from 11 min (40 atoms) to 2.9 h (60 atoms) on 16 vCPUs, summing to 3.4 h.", "Together these used 99 vCPU-hours.", "These runs were for 6 cuts of its faces together."]}}